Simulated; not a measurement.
{"formula": "ZrCr2", "space_group": "I4_1/amd", "property": "the elastic constants, and the bulk, shear and Young's moduli, in a hybrid", "method": {"name": "small strains in a hybrid, starting from the crystal as relaxed in HSEsol", "program": "dft", "run_in": "HSEsol", "by_quantity": ["elastic constant C₁₁, elastic constant C₁₂, elastic constant C₁₃, elastic constant C₃₃, elastic constant C₄₄, elastic constant C₆₆: HSEsol; in the listed cell's axes, as a mean over any domains of the calculated I4_1/amd structure"], "in_general": "The crystal is strained slightly along each independent direction, in the hybrid that relaxed it and its own magnetic order. Each cell's atoms are relaxed on a coarse k-mesh, and r²SCAN's change of stress on a fine one corrects for that, except in a magnetic or correlated insulator, or where a strain nearly closes r²SCAN's gap. The moduli are Hill's means at 0 K. The DFT code relaxes the crystal and each strained cell's atoms, and gives the stresses. Our own scripts combine them and fit the constants.", "caveats": ["Those differ slightly, which adds to the error of any difference between the runs, and can by itself fail a check."]}, "caution": "Some of these results are doubtful; see the notes after them.", "values": {"bulk_modulus_in_GPa": 93, "shear_modulus_in_GPa": 45, "Young's_modulus_in_GPa": 116}, "structure": {"origin_choice": 2, "cell": {"a": 5.446, "c": 7.006}, "sites": [["Zr", "4a", 0, 0.75, 0.125], ["Cr", "8d", 0, 0, 0.5]], "relaxed_in": "HSEsol", "starting_structure": "a measured one from the Crystallography Open Database"}, "notes_on_the_results": {"notes": ["The DFT code strained the relaxed crystal in HSEsol. Its largest moment is 3.29 μB. Its stresses are corrected for a coarse k-mesh by runs of r²SCAN. r²SCAN has next to no gap there, so that correction is rough. HSE06 is poor for d metals. In a magnetic alloy or element, HSEsol has several states of the d orbitals, and one of lower symmetry may lie below this one. In our tests in HSE06 one did in four of eight such metals, by 0.04 to 0.21 eV per atom.", "Elastic constants in GPa (atoms relaxed under strains of about 2%, x along a and y in the plane of a and b): C₁₁ = 188, C₁₂ = 61.0, C₁₃ = 47.9, C₃₃ = 155, C₄₄ = 31.9, C₆₆ = 45.4.", "A polycrystal, by Hill's mean: bulk modulus 93.1 GPa, shear modulus 44.7 GPa, Young's modulus 116 GPa, Poisson's ratio 0.29.", "With 216 k-points on the coarse mesh in place of 125, the bulk and shear moduli are 93.2 and 45.8 GPa, and single strains' stiffnesses move by up to 4%.", "Held at the hybrid's lattice and not its own, and with its atoms relaxed, r²SCAN gives a bulk modulus of 74.9 GPa and a shear modulus of 48.6 GPa."], "on_the_method": {"caveats": ["The DFT code strained the relaxed crystal in HSEsol. Its largest moment is 3.29 μB. Its stresses are corrected for a coarse k-mesh by runs of r²SCAN.", "With 216 k-points on the coarse mesh in place of 125, the bulk and shear moduli are 93.2 and 45.8 GPa, and single strains' stiffnesses move by up to 4%.", "r²SCAN has next to no gap there, so that correction is rough. HSE06 is poor for d metals. In a magnetic alloy or element, HSEsol has several states of the d orbitals, and one of lower symmetry may lie below this one. In our tests in HSE06 one did in four of eight such metals, by 0.04 to 0.21 eV per atom."]}}, "run_times": {"this_calculation": ["r²SCAN relaxation in a fixed cell for the elastic constants, 5 runs (6 atoms, 13×13×13 k-mesh, spin-polarised): from 33 s (1 step) to 3.6 min (3 steps) on 16 vCPUs, summing to 9.9 min.", "HSEsol relaxation in a fixed cell for the elastic constants, 5 runs (6 atoms, 5×5×5 k-mesh, spin-polarised): from 99 s (1 step) to 8.8 min (3 steps) on 16 vCPUs, summing to 23 min.", "r²SCAN single point for the elastic constants, 9 runs (6 atoms, spin-polarised): from 8 s (5×5×5 k-mesh) to 30 s (6×6×6 k-mesh) on 4 vCPUs (Intel Xeon), summing to 2.7 min.", "r²SCAN single point for the elastic constants, 5 runs (6 atoms, 13×13×13 k-mesh, spin-polarised): 26 s to 2.4 min each on 16 vCPUs, summing to 5.3 min.", "HSEsol single point for the elastic constants, 4 runs (6 atoms, 6×6×6 k-mesh, spin-polarised): 2.9 to 12 min each on 16 vCPUs (AMD EPYC), summing to 25 min.", "Together these used 17 vCPU-hours."]}}